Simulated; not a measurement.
{"fragment": "MoF", "formula": "MoF", "covered_by": "Si*, 20 in the cell, or 14.8 a nm²", "face": "Mo₃Si(110)", "about": "Part of a network of reactions for the thermal atomic layer deposition of Mo3Si on itself. The slab was cut from the crystal at rev-vdW-DF2's lattice (a = 4.891 Å), and is 6.7 Å thick, with its lowest 44% of atoms held and Si outermost. In rev-vdW-DF2 it had the lowest surface energy of 15 endings of 5 low-index faces that aren't polar, each in its smallest cell, at chemical potentials midway between those of the film's equilibria with its two neighbouring solids. In rev-vdW-DF2's tests of this slab with Cl, CO and an adatom, a finer k-mesh than the energies' moved an energy of adsorption by up to 0.008 eV (0.5%), a wider cell (where the site was the same) by 0.005 eV (0.3%), and more held layers by 0.05 eV (3.1%), where the percentages are of those energies' mean size.", "method": "Plane-wave PAW DFT in our DFT code. rev-vdW-DF2 made the structures and vibrations, from starts that learned potentials proposed, and r²SCAN+rVV10, optB88-vdW and RPBE are single points on those structures. optB88-vdW is close kin to rev-vdW-DF2, so their agreement shows little. RPBE has no dispersion, so it binds large fragments too weakly, to the slab and to each other. A star marks what is adsorbed. Energies are electronic, with no zero-point energy unless they say so. PET-MAD ran with D3 dispersion. The slab is Mo48Si24, with its lowest 32 atoms held, in a cell of 1.35 nm² by 25 Å, with a dipole correction. Its k-mesh is 2×2 shifted for structures and 3×3 shifted for energies, which are extrapolated from a Gaussian smearing of 0.2 eV. Each energy had a search for lower electronic states. rev-vdW-DF2's also tested for a magnet, and the other methods have spin only where it found one. In a bond or a structure the slab's atoms are marked (s) and the layer's (l), and z is from the slab's highest atom under the layer alone. Atoms count as bonded within 1.22 times the sum of their covalent radii plus 0.1 Å, and hollows of different stacking aren't told apart. Wavenumbers are with the slab held still, so by the reduced mass the stretch of a bond to one of its atoms is too low, by up to about half where that atom is much the lighter. The layer is held still too, so the stretch of a heavy atom's bond to one of its light atoms can be several times too low. The layer serves as the surface. Its atoms stay near their places in the lowest arrangement found in which all touch the slab, and none of the slab's moves by over about 1.8 Å. Each energy is taken against that layer alone. Whatever the equation names is added to the whole layer. Whether such a layer would form, or last at a process's temperature, isn't tested here.", "the_layer_alone_in_rev-vdW-DF2": {"copies_by_their_bonds": {"Si to 3 Mo and 2 Si": 8, "Si to 2 Mo and 1 Si": 4, "Si to 1 Mo and 1 Si": 4, "Si to 2 Mo and 2 Si": 2, "Si to 1 Mo": 2}, "contacts_of_bonding_length_between_copies": {"Si–Si": 27}}, "known_errors": ["Against 9 binding energies of H, O and small molecules on Ru, Rh and Ir, derived from measurements, the mean absolute error was 0.33 eV (29% of the mean size) in rev-vdW-DF2, 0.49 (43%) in r²SCAN+rVV10, 0.33 (29%) in optB88-vdW and 0.29 (25%) in RPBE. In rev-vdW-DF2, all of them were too strong. RPBE's error is mostly that of NH₃ and two alkanes, which it binds too weakly or not at all. In rev-vdW-DF2, 7 differences between them of over 0.2 eV (0.61 on average) were 25% off, and 100% had the right sign. So rev-vdW-DF2 missed our pass mark (0.2 eV and 25%, with differences under 50% off and 85% right in sign). Trends between faces are barely tested. No measured case had a halogen, a precursor or a large ligand, or was on Mo or a compound.", "In all 26 whole reactions that were checked against tabulated enthalpies (of metal halides, carbonyls and RuO₄), all four methods put the way from the gaseous precursor to the film too far uphill, by a mean 1.6 to 1.9 eV a molecule (47% to 57% of the mean size). Their spread doesn't show this error, and how it's shared among the steps is unknown.", "That check is of clean faces. Among spectators only two values were checked, water's binding among O on Ru and CO's barrier to burning among O on Rh (with 0.44 of a layer, against the measured 0.5), and the mean absolute error was 0.18 eV (20% of the mean size) in rev-vdW-DF2, 0.33 (37%) in r²SCAN+rVV10, 0.18 (21%) in optB88-vdW and 0.27 (30%) in RPBE. These are too few for a pass.", "A lower arrangement may exist. A fragment that is no step's reactant has seldom had such a start.", "Of 161 random states and tops on covered faces, a search twice as long from another seed found one lower by over 0.1 eV for 29 (18%), by 1.12 eV at most, and only a higher one for 25. It found one for 1 of the 2 that had none.", "In 14 random cases with no spin in the narrower cells, VASP's r²SCAN+rVV10 gave the saddles' heights over their two ends within 0.008 eV of this program's on average (1.0% of their mean size), and 0.04 eV at worst."], "search": "The learned potential PET-MAD relaxed 40 starts, and then 16 changes to the lowest. Another learned potential relaxed the lowest again, with more starts. DFT relaxed 3 of the proposed structures.", "reaction": "Mo(solid) + HF(g) → MoF* + 0.5 H2(g)", "its_energy_eV": {"covered": {"rev-vdW-DF2": -0.86, "r²SCAN+rVV10": -1.12, "optB88-vdW": -0.86, "RPBE": -0.8, "range": "0.32 eV, 35% of their mean size (0.26 eV without RPBE)", "signs": "agree"}, "clean": {"rev-vdW-DF2": -0.47, "r²SCAN+rVV10": -0.48, "optB88-vdW": -0.54, "RPBE": -0.42}}, "rise_from_the_clean_face_eV": {"rev-vdW-DF2": -0.39, "r²SCAN+rVV10": -0.64, "optB88-vdW": -0.31, "RPBE": -0.38, "range": "0.33 eV, 77% of their mean size (0.33 eV without RPBE)", "signs": "agree"}, "in_rev-vdW-DF2": {"bonded": "Mo to 1 Mo and 6 Si", "bonded_on_the_clean_face": "Mo to 3 Mo and 3 Si", "bonds_to_the_slab_Å": {"Mo1–Si(l)": [2.41, 2.45, 2.52, 2.54, 2.63], "Mo1–Si(s)": [2.64], "Mo1–Mo(s)": [3.31]}, "own_bonds_Å": {"Mo1–F2": 1.9}, "bader_charge_e": 0.01, "bader_charges_e": {"Mo1": 0.64, "F2": -0.63}, "work_function_eV": {"the_layer_alone": 4.7, "with_it": 4.99}, "wavenumbers_cm-1": "79 101 174 189 223 594", "structure_Å": "Mo1 0.00 0.00 2.26; F2 -0.27 -0.30 4.12; Mo(s) 1.64 0.05 -0.61; Si(s) -0.64 1.09 -0.05; Si(l) 0.63 -1.85 0.86; Si(l) 1.31 1.93 1.53; Si(l) -1.83 -0.86 0.76; Si(l) 2.49 -0.30 1.83; Si(l) -1.86 1.85 2.03"}, "doubts": ["Some of these results are doubtful; see the notes after them."], "notes_on_the_results": {"doubts": ["MoF* moves distant atoms of the slab or the layer by up to 0.49 Å, so its energy may include a change of the face itself."]}, "run_times": ["a search for a fragment's layers with the learned potential PET-MAD (104 atoms): 2,033 s on 16 vCPUs (AMD EPYC).", "anneals by molecular dynamics, and relaxations with a learned potential, and not DFT (92 atoms): 119 s on one shared H100.", "relaxations with a learned potential, and not DFT, 2 runs (92 to 94 atoms): 2 to 11 s each on one shared H100.", "rev-vdW-DF2 relaxation of a slab in our DFT code, 8 runs (92 to 94 atoms): 88 to 354 s each on 16 vCPUs (AMD EPYC, Intel Xeon).", "rev-vdW-DF2 single point on a slab in our DFT code, with a search for lower electronic states, 4 runs (92 to 94 atoms): 17 to 721 s each on 16 vCPUs (AMD EPYC, Intel Xeon).", "a search for a fragment's poses with the learned potential PET-MAD (94 atoms): 431 s on 16 vCPUs (AMD EPYC).", "r²SCAN+rVV10 single point on a slab in our DFT code, with a search for lower electronic states, 2 runs (92 to 94 atoms): 210 to 266 s each on 16 vCPUs (AMD EPYC, Intel Xeon).", "optB88-vdW single point on a slab in our DFT code, with a search for lower electronic states, 2 runs (92 to 94 atoms): 67 to 76 s each on 16 vCPUs (AMD EPYC).", "RPBE single point on a slab in our DFT code, with a search for lower electronic states, 2 runs (92 to 94 atoms): 81 to 129 s each on 16 vCPUs (Intel Xeon).", "rev-vdW-DF2 force constants of an adsorbate by finite differences in our DFT code (94 atoms): 220 s on 16 vCPUs (AMD EPYC)."]}